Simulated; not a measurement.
{"formula": "TiMnIrGe", "space_group": "F-43m", "property": "surface energy and band edges", "of": {"face": "(1 0 0)", "terminations": ["MnIr, with TiGe at 1.49 Å beneath it as cut", "TiGe, with MnIr at 1.49 Å beneath it as cut"]}, "method": {"name": "r²SCAN on a slab", "program": "dft"}, "notes": ["The slab's two sides differ, so its energy and stress are their means, and any pair of numbers is in the order of the terminations.", "The slab is bare and stoichiometric. A learned potential (PET-OMat) chose its cut.", "The values leave out spin–orbit coupling.", "The remaining notes are on the crystal's structure and ground state.", "In an intermetallic compound, boride, carbide or silicide of a transition metal, the gap in r²SCAN can be too wide as well as too narrow."], "caution": "Some of these results are doubtful; see the notes after them.", "values": {"mean_surface_energy_J_per_m2": null, "ionisation_energy_eV": null, "electron_affinity_eV": null}, "structure": {"cell": {"a": 5.969}, "sites": [["Ti", "4a", 0, 0, 0], ["Mn", "4c", 0.25, 0.25, 0.25], ["Ir", "4d", 0.75, 0.75, 0.75], ["Ge", "4b", 0.5, 0.5, 0.5]], "relaxed_in": "r²SCAN", "starting_structure": "a calculated one from the Open Quantum Materials Database", "slab": {"atoms": 28, "thickness_A": 20.9, "surface_cell": {"a": 4.22, "b": 4.22, "gamma": 90.0}}}, "ground_state": {"method": "r²SCAN", "program": "dft", "energy_above_hull_meV_per_atom": 134, "magnetic_order": "none"}, "notes_on_the_results": {"notes": ["As cut, the slab has an electric field inside, from a polar cut or from charge that passes between its sides, and it wasn't relaxed. Another termination of this face needn't have one. Such a field tilts a slab's levels, and makes its energy depend on its thickness. So its figures are unreliable, and none is given as a value.", "The cut breaks 11.2 Ir–Ge (2.58 Å), 11.2 Mn–Ge (2.58 Å), 11.2 Ti–Ge (2.98 Å), 11.2 Ti–Ir (2.58 Å) and 11.2 Ti–Mn (2.58 Å) bonds per nm², besides 11.2 Mn–Ir (2.98 Å) contacts, for the two new faces together."], "on_the_method": {"known_error": "None applies, since it gives no value."}}, "run_times": {"this_property": ["The learned potential PET-OMat, first guess at the structure, which DFT may not use (4 atoms): 9 s on 4 vCPUs (AMD EPYC).", "The learned potential PET-OMat, screening and relaxations of candidate slabs, 3 runs (at most 128 atoms): from 33 s (1 face) to 89 s (7 faces) on 16 vCPUs (AMD EPYC), summing to 2.6 min.", "r²SCAN relaxation in a fixed cell, 9 runs (cell with vacuum): from 15 s (20 atoms, 36 k-points, 6 steps) to 71 s (56 atoms, 49 k-points, 4 steps) on 16 vCPUs (AMD EPYC), summing to 5.6 min.", "r²SCAN single point, 8 runs (cell with vacuum): from 24 s (20 atoms, 169 k-points) to 1.7 min (56 atoms, 100 k-points) on 16 vCPUs, summing to 7.2 min.", "r²SCAN single point, 11 runs: from 11 s (4 atoms, 490 k-points) to 89 s (8 atoms, 2,200 k-points) on 4 vCPUs (AMD EPYC), summing to 8.5 min.", "HSE06 single point with band energies (4 atoms, 7×7×7 k-mesh, bands at 3 k-points): 14 s on 16 vCPUs (AMD EPYC).", "r²SCAN single point with band energies (4 atoms, 7×7×7 k-mesh, bands at 1 k-point): 4 s on 4 vCPUs (AMD EPYC).", "HSE06 single point, 2 runs (cell with vacuum): 1.7 min (28 atoms, 20 k-points) and 4.5 min (40 atoms, 16 k-points) on 16 vCPUs (AMD EPYC).", "HSE06 single point (20 atoms, 25 k-points, cell with vacuum): 13 min on 16 vCPUs (AMD EPYC).", "Together these used 9.8 vCPU-hours.", "These runs were for 4 cuts of its faces together."]}}